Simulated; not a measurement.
{"conductor": "RhAl (CsCl type)", "boundary": "Σ77 (645)[11-2] symmetric tilt boundary", "disorientation_deg": 55.1, "series": ["The resistance of grain boundaries in RhAl (CsCl type): symmetric tilt about [11-2]", "The resistance of the Σ77 (645)[11-2] symmetric tilt boundary in cubic conductors"], "method": "Landauer transmission at zero bias between two semi-infinite perfect crystals, from plane-wave PAW DFT in our DFT code, in r²SCAN, PBEsol and LAK (the meta-GGA of Lebeda, Aschebrock and Kümmel), all on one structure. The junction's potential comes from a slab of 282 atoms, with about 15 Å or more of each crystal, k-points that span 57 Å or more, Fermi–Dirac occupations at 300 K and no search for lower electronic states. Each crystal's potential comes from a bulk run of its own. The plane waves fade out smoothly around 450 eV in r²SCAN, 360 eV in PBEsol and 570 eV in LAK. The conductance per area, G, is averaged over the electrons' energies at 300 K, with the atoms at rest, and is summed over 508 inequivalent k-points in r²SCAN, which the program refined. With G₁ and G₂ the perfect crystals' ballistic conductances, the specific resistance is 1/G − (1/G₁ + 1/G₂)/2, a formula that takes the arriving electrons' directions to be randomised. 1 fΩ m² is 10⁻¹⁵ Ω m². In r²SCAN, PBEsol and LAK we left out the program's second self-consistent run, at 300 K and on refined k-points.", "structure_found_by": "The clean boundary is flat, ordered and at 0 K. 970 trials on interatomic potentials, ranked by the learned potential PET-MAD, proposed its forms, at the crystal's own composition. r²SCAN relaxed the best in a periodic bicrystal, whose boundaries are about 12 Å apart, and this is the lowest that ended soundly, or the simplest that ties with it. It was then set between two perfect crystals at r²SCAN's lattice, which were held at the offset of that bicrystal's grains, and r²SCAN relaxed the 18 Å between them again, in a slab with about 7 Å or more of each.", "tests": "On 15 ordered grain boundaries in 11 conductors, 25 Å of each crystal in the slab changed the resistance by at most 0.5%. Relaxing a region about 10 Å thicker around each of those boundaries changed its resistance by at most 2%. As a second code, SIESTA with TBtrans repeated 200 of our smaller ordered boundaries in PBEsol, on the same structures and by the same formula. Of those, 95 had a guest, and 183 were drawn at random. It gave no result on 2 more. Our DFT code's whole resistance differed from SIESTA's by a median 1.3%, and by at most 20%.", "lab_check": "We found no usable measurement of the resistance of a boundary or fault in such a compound. On elemental metals' clean boundaries this method missed its lab check, as in earlier studies, since real polycrystals resisted up to several times as much.", "doubts": ["Some of these results are doubtful; see the notes after them."], "results": {"r²SCAN": {"specific_resistance_fOhm_m2": 3.04, "conductance_per_fOhm_m2": 0.1845, "perfect_crystal's_ballistic_conductance_per_fOhm_m2": 0.421, "percent_of_channels_reflected": 56.1, "program's_estimate_of_the_k_sum's_error_in_the_conductance_percent": 0.7}, "PBEsol": {"specific_resistance_fOhm_m2": 2.92, "conductance_per_fOhm_m2": 0.1908, "perfect_crystal's_ballistic_conductance_per_fOhm_m2": 0.43, "percent_of_channels_reflected": 55.7, "program's_estimate_of_the_k_sum's_error_in_the_conductance_percent": 0.7}, "LAK": {"specific_resistance_fOhm_m2": 3.27, "conductance_per_fOhm_m2": 0.1745, "perfect_crystal's_ballistic_conductance_per_fOhm_m2": 0.406, "percent_of_channels_reflected": 57.0, "program's_estimate_of_the_k_sum's_error_in_the_conductance_percent": 0.7}}, "range_across_methods_as_percent_of_their_mean": 11.4, "resistivity_that_one_such_boundary_across_a_line_every_10_nm_would_add_uOhm_cm": {"r²SCAN": 30.4, "PBEsol": 29.2, "LAK": 32.7}, "copper_calculated_likewise": {"boundary": "Σ5 (210)[001] symmetric tilt boundary", "specific_resistance_fOhm_m2": {"r²SCAN": 0.142, "PBEsol": 0.14, "LAK": 0.146}, "this_boundary's_over_that": {"r²SCAN": 21, "PBEsol": 21, "LAK": 22}}, "the_boundary": {"about": "In r²SCAN, for the clean boundary in the periodic bicrystal. A bond joins unlike atoms within 3.22 Å. An atom is disturbed if its neighbours lie, as a root mean square, over a tenth of the shortest bond from their places in either grain.", "lattice_constants_A": [2.979, 2.979, 2.979], "energy_J_m2": 1.726, "excess_volume_A3_per_A2": 0.45, "repeat's_area_A2": 77.8, "the_boundary's_plane_is": "no mirror or glide plane", "disturbed_atoms_per_nm2": 33.4, "net_bonds_missing_per_nm2": 12.8, "shortest_distances_A": {"bicrystal": {"Al–Al": 2.4, "Al–Rh": 2.4, "Rh–Rh": 2.59}, "bulk": {"Al–Al": 2.98, "Al–Rh": 2.58, "Rh–Rh": 2.98}}}, "its_electrons": {"method": "r²SCAN", "percent_reflected_at_0.15_eV_below_the_Fermi_level_at_it_and_0.15_eV_above": [54, 56, 56]}, "structure": {"repeat_in_the_plane_A": [[7.2959, 0.0, 0.0], [1.216, 10.6702, 0.0]], "lower_crystal": {"fills_the_heights_below_A": 3.107, "vectors_A": [[-7.2959, 0.0, 0.0], [-1.216, -10.6702, 0.0], [-3.648, -2.0786, 0.3394]], "atoms_A": [["Rh", 5.5, 0.666, 3.531], ["Al", 5.5, 1.082, 6.077]]}, "atoms_between_A": [["Rh", 1.854, 2.742, 3.194], ["Al", 4.287, 7.036, 3.359], ["Rh", 5.498, 0.664, 3.528], ["Al", 0.639, 4.954, 3.692], ["Rh", 3.07, 9.252, 3.862], ["Al", 4.286, 2.879, 4.042], ["Rh", 6.718, 7.17, 4.212], ["Al", 0.635, 0.803, 4.381], ["Rh", 3.072, 5.092, 4.549], ["Al", 5.501, 9.391, 4.717], ["Rh", 6.722, 3.017, 4.878], ["Al", 1.853, 7.308, 5.04], ["Rh", 3.068, 0.942, 5.221], ["Al", 5.503, 5.226, 5.408], ["Rh", 7.924, 9.536, 5.553], ["Al", 1.862, 3.149, 5.762], ["Rh", 4.289, 7.445, 5.899], ["Al", 5.502, 1.077, 6.084], ["Rh", 0.645, 5.358, 6.23], ["Al", 3.067, 9.667, 6.374], ["Rh", 4.298, 3.283, 6.579], ["Al", 6.706, 7.588, 6.771], ["Rh", 0.633, 1.217, 6.919], ["Al", 3.081, 5.495, 7.119], ["Rh", 5.492, 9.819, 7.244], ["Al", 6.736, 3.413, 7.442], ["Rh", 1.85, 7.73, 7.533], ["Al", 3.075, 1.365, 7.81], ["Rh", 5.509, 5.615, 7.933], ["Al", 7.901, 9.948, 8.145], ["Rh", 1.883, 3.55, 8.299], ["Al", 4.292, 7.838, 8.471], ["Rh", 5.5, 1.497, 8.622], ["Al", 0.659, 5.757, 8.728], ["Rh", 3.051, 10.068, 8.849], ["Al", 4.307, 3.708, 9.233], ["Rh", 6.708, 7.993, 9.243], ["Al", 0.621, 1.616, 9.588], ["Rh", 3.107, 5.874, 9.631], ["Al", 5.501, 10.178, 9.86], ["Rh", 6.756, 3.802, 9.963], ["Al", 1.864, 8.107, 10.026], ["Rh", 3.059, 1.779, 10.317], ["Al", 5.481, 6.037, 10.54], ["Rh", 7.882, 10.337, 10.652], ["Rh", 4.316, 8.208, 10.955], ["Al", 1.951, 3.949, 11.007], ["Rh", 7.928, 6.182, 11.099], ["Al", 5.474, 1.893, 11.142], ["Al", 3.062, 10.452, 11.22], ["Al", 6.679, 4.279, 12.38], ["Al", 3.053, 6.28, 12.384], ["Al", 6.582, 8.294, 12.397], ["Rh", 1.829, 8.496, 12.41], ["Rh", 5.386, 10.599, 12.419], ["Rh", 0.595, 1.921, 12.473], ["Rh", 4.183, 3.961, 13.065], ["Al", 3.031, 10.392, 13.617], ["Rh", 7.86, 6.161, 13.696], ["Al", 5.449, 1.764, 13.719], ["Rh", 4.289, 8.171, 13.863], ["Al", 1.787, 3.881, 13.898], ["Rh", 7.848, 10.261, 14.193], ["Al", 5.409, 5.963, 14.209], ["Rh", 2.99, 1.682, 14.541], ["Al", 1.826, 8.047, 14.786], ["Rh", 6.67, 3.726, 14.821], ["Al", 5.462, 10.108, 14.978], ["Rh", 3.038, 5.818, 15.168], ["Al", 0.56, 1.537, 15.262], ["Rh", 6.66, 7.911, 15.578], ["Al", 4.227, 3.629, 15.607], ["Rh", 3.006, 9.992, 15.987], ["Al", 7.885, 5.683, 16.071], ["Rh", 5.443, 1.414, 16.226], ["Al", 4.252, 7.762, 16.344], ["Rh", 1.79, 3.478, 16.526], ["Al", 7.853, 9.86, 16.687], ["Rh", 5.451, 5.535, 16.874], ["Al", 3.012, 1.282, 17.032], ["Rh", 1.812, 7.632, 17.268], ["Al", 6.665, 3.339, 17.376], ["Rh", 5.442, 9.733, 17.586], ["Al", 3.022, 5.412, 17.695], ["Rh", 0.574, 1.137, 17.914], ["Al", 6.657, 7.503, 18.048], ["Rh", 4.226, 3.205, 18.232], ["Al", 3.015, 9.58, 18.453], ["Rh", 7.881, 5.281, 18.587], ["Al", 5.445, 0.992, 18.75], ["Rh", 4.236, 7.359, 18.92], ["Al", 1.796, 3.07, 19.071], ["Rh", 7.878, 9.443, 19.265], ["Al", 5.445, 5.146, 19.411], ["Rh", 3.012, 0.86, 19.606], ["Al", 1.8, 7.22, 19.778], ["Rh", 6.657, 2.937, 19.939], ["Al", 5.448, 9.303, 20.107], ["Rh", 3.015, 5.008, 20.268], ["Al", 0.578, 0.719, 20.444], ["Rh", 6.663, 7.086, 20.607], ["Al", 4.229, 2.799, 20.781], ["Rh", 3.015, 9.167, 20.961], ["Al", 0.582, 4.873, 21.128], ["Rh", 5.444, 0.579, 21.292], ["Al", 4.233, 6.95, 21.467]], "upper_crystal": {"fills_the_heights_above_A": 21.544, "vectors_A": [[7.2959, 0.0, 0.0], [1.216, 10.6702, 0.0], [3.648, 2.0786, 0.3394]], "atoms_A": [["Rh", 3.012, 10.004, 15.859], ["Al", 3.012, 9.589, 18.404]]}}, "notes_on_the_results": {"doubts": ["In the transmission's longer slab r²SCAN leaves a force of 0.11 eV/Å on a relaxed atom."]}, "run_times": ["r²SCAN relaxation between two leads, in our DFT code (188 atoms): 221 s on 32 vCPUs (Intel Xeon).", "r²SCAN transmission in our DFT code (282 atoms): 440 s on one H100.", "PBEsol transmission in our DFT code (282 atoms): 372 s on one H100.", "LAK transmission in our DFT code (282 atoms): 524 s on one H100."]}